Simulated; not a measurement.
{"formula": "Ca2MnGaO5", "space_group": "Ima2", "property": "effective masses", "method": {"name": "HSE06 without spin–orbit coupling or phonons, as the bare bands' conductivity masses, averaged over each edge's carriers at 300 K", "program": "dft"}, "notes": ["HSE06 can hold up moments and open a false gap in a compound that is really a metal, as many with one d electron or a mixed valence are.", "The remaining notes are on the crystal's structure and ground state.", "r²SCAN+U can choose the wrong magnetic order, or give one to a crystal that really has none."], "caution": "Some of these results are doubtful; see the notes after them.", "values": {"electron_mass_mₑ": 0.42, "electron_mass_in_the_lightest_direction_mₑ": 0.24, "electron_mass_in_the_heaviest_direction_mₑ": "over 50", "electron_density_of_states_mass_mₑ": 0.84, "effective_density_of_conduction_states_at_300_K_per_cm3": 1.9e+19, "hole_mass_mₑ": 1.0, "hole_mass_in_the_lightest_direction_mₑ": 0.42, "hole_mass_in_the_heaviest_direction_mₑ": 3.4, "hole_density_of_states_mass_mₑ": 1.0, "effective_density_of_valence_states_at_300_K_per_cm3": 2.6e+19}, "structure": {"cell": {"a": 14.937, "b": 5.555, "c": 5.318}, "sites": [["Ca", "8c", 0.1091, 0.0271, 0], ["Mn", "4a", 0, 0, 0.4883], ["Ga", "4b", 0.25, 0.5677, 0.0309], ["O", "4b", 0.25, 0.6229, 0.3835], ["O", "8c", 0.0133, 0.7459, 0.2398], ["O", "8c", 0.1438, 0.072, 0.4514]], "relaxed_in": "r²SCAN+U (U = 1.7 eV on Mn)", "starting_structure": "a calculated one from the Materials Project"}, "ground_state": {"method": "r²SCAN+U", "program": "dft", "energy_above_hull_meV_per_atom": 0, "magnetic_order": "ferromagnetic", "kind_of_order_is_decided_in_this_method": false}, "notes_on_the_results": {"notes": ["Electrons at 300 K, from the DFT code's levels in HSE06, without spin–orbit coupling, which isn't set up here for magnets. The sums are on a k-mesh of 7,680 points, which is filled where there are carriers. HSE06's levels were found at 87 distinct points, and give a gap of 0.30 eV. The electrons lie in one valley at Γ.", "Over all their valleys, the conductivity mass is 0.24 mₑ along b, 0.32 along c and over 1000 along a, with a harmonic mean of 0.42. The density-of-states mass is 0.84 mₑ, and so the complexity factor is 2.9, which is that mass over the conductivity mass's harmonic mean in all three directions, both unrounded, to the power 3/2. Among the calculated states within 0.1 eV of the edge, the next band of its spin lies at least 3.35 eV higher at the same wavevector.", "A mass over 50 mₑ is only rough.", "The electrons' edge is of the majority spin. The density-of-states mass is that of one band with both spins which would hold as many carriers. The masses are averaged over any magnetic domains, with the moments held in their order, which a real crystal may have lost at 300 K.", "The least direct gap is only 0.30 eV. Light masses often go nearly as that gap, and then share HSE06's error in it. Their mean at 300 K can be well above the mass at the edge itself.", "Holes at 300 K, from the DFT code's levels in HSE06, without spin–orbit coupling, which isn't set up here for magnets. The sums are on a k-mesh of 1,600 points, which is filled where there are carriers. HSE06's levels were found at 63 distinct points, and give a gap of 0.30 eV. The holes lie in one valley at Γ.", "Over all their valleys, the conductivity mass is 0.42 mₑ along a, 2.97 along b and 3.35 along c, with a harmonic mean of 1.00. The density-of-states mass is 1.03 mₑ, and so the complexity factor is 1.0, which is that mass over the conductivity mass's harmonic mean in all three directions, both unrounded, to the power 3/2. Among the calculated states within 0.1 eV of the edge, the next band of its spin lies at least 1.45 eV lower at the same wavevector.", "The holes' edge is of the majority spin. The density-of-states mass is that of one band with both spins which would hold as many carriers. The masses are averaged over any magnetic domains, with the moments held in their order, which a real crystal may have lost at 300 K.", "The remaining notes are on the crystal's structure and ground state.", "The crystal comes out as a metal with its U, which suits insulators: a U favours moments, and an order of charges or orbitals that would open a gap can be missed."], "on_the_method": {"known_error": "We have no test on magnets or on so narrow a gap, and in our tests on 15 crystals without moments and with gaps over 1 eV, HSE06's electron masses were typically 10% from the measured ones, while holes' are less sure."}}, "run_times": {"this_property": ["HSE06 single point with band energies, 30 runs (18 atoms, 75 k-points, spin-polarised): from 4.1 min (bands at 3 k-points) to 11 min (bands at 9 k-points) on 16 vCPUs, summing to 3.7 h.", "PBEsol+U single point, 2 runs (18 atoms, 15 k-points, spin-polarised): 7 to 12 s each on 4 vCPUs (AMD EPYC).", "PBEsol+U search for the lowest filling of the orbitals (18 atoms, 15 k-points, spin-polarised, light settings): 8 s on 4 vCPUs (AMD EPYC).", "Together these used 60 vCPU-hours."]}}